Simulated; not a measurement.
{"material": "amorphous SiO₂/largely crystalline HfO₂ with an oxide layer of 75% Ti and 25% Eu", "family": "dipole layers between amorphous silica and largely crystalline hafnia", "design": {"dopant": "Eu", "codopant": "Ti", "share": 75}, "added_cations_1e14_per_cm2": {"Eu": 1.81, "Ti": 5.44}, "method": "Learned potentials made this structure. NEP89 quenched the two films, and PET-MAD relaxed them, and then, with every mass set to 25 u, melted the middle of the stack at 5000 K, held it at 3200 K for 4.5 ps, cooled it to 1400 K in 9 ps and then to 100 K, and relaxed it. r²SCAN in VASP at 420 eV (PAW, Γ point, dipole correction) then relaxed it for up to 12 steps, towards 0.12 eV/Å. Atoms tagged 0 stayed where the potentials put them, and those tagged 2 moved as one body. A threshold shift is the vacuum step of a blank, which is the same stack with a layer of HfO₂, less this stack's. The learned potential is poor for open 4f shells, so it melted Y in place of Eu, and only the DFT relaxation tells the two apart. There Eu is trivalent, with its 4f electrons held in the core, so their levels are left out of the gap. Our DFT code has no PAW file of Eu, Gd or Yb with 4f in the core, so VASP calculated these cells. The undoped ones are our DFT code's.", "check_against_measurements": "This method missed its check: for six elements, differences between mean shifts were 0.32 V off, where 0.25 was allowed and predicting no change gives 0.44. That supports a large change's direction, and not its size. The other quantities are unchecked. No measured shift was compared for Eu. Measured with Ti alone, in other stacks: about +0.25 V for 1 nm of its oxide (Maeng et al., Applied Physics Letters 96, 082905, 2010).", "limits": "There is no silicon channel, gate metal or fixed charge, and the layer was put at the interface by hand. The potentials have no explicit long-range electrostatics. PET-MAD's energies favour large dipoles more than r²SCAN's do, so it probably exaggerates differences between layers. The slab's free faces can set its gap. The melt's height is fixed by an assumed volume for each oxide, which the added thickness mostly repeats.", "note": "This is one small glass. Its step scatters from glass to glass by 0.6 to 1.2 V, depending on the layer, so only the mean of many is a prediction. A state's shares are of its weight inside VASP's PAW spheres, and another division would give other shares.", "zero_of_the_shifts": "The blank only adds HfO₂ to HfO₂, which should shift nothing, yet its vacuum step lies 0.26 ± 0.05 V from that of the stack with no layer, for an unknown cause. So the zero of these shifts is unsure by about that much, and those from the blank were mostly more negative than the measured ones. This layer's mean shift is negative from the blank and positive from the stack with no layer, so the calculation doesn't show which way it moves a threshold.", "threshold_shift_of_all_cells_V": {"mean": -0.197, "standard_error": 0.057, "cells": 125, "mean_from_the_stack_with_no_layer": 0.061}, "r2SCAN": {"vacuum_step_hafnia_less_silica_eV": -0.651, "slab_gap_eV": 2.68, "highest_filled_state_shares": {"O": 0.94, "Si": 0.0, "Hf": 0.06, "Eu": 0.0, "Ti": 0.0}, "lowest_empty_state_shares": {"O": 0.06, "Si": 0.0, "Hf": 0.04, "Eu": 0.0, "Ti": 0.9}, "threshold_shift_V": -0.894, "largest_force_left_eV_per_angstrom": 0.082, "dopants": {"Eu": {"effective_coordination_number": 6.24, "oxygen_bond_angstrom": 2.375, "share_of_its_oxygens_on_Si": 0.31, "share_of_its_oxygens_on_Hf": 0.69}, "Ti": {"effective_coordination_number": 4.49, "oxygen_bond_angstrom": 1.88, "share_of_its_oxygens_on_Si": 0.36, "share_of_its_oxygens_on_Hf": 0.68}}, "Si_O_Si_bridges": 42, "oxygens_on_one_Si": 12, "O_O_bonds": 0}, "structure_from_the_learned_potentials": {"cell_angstrom": [10.5, 10.5, 29.0], "elements": "O Si Si Si O O O Si O O O O O O O Si O O Si Si O O Si O O Si O O Si O Si O Si O Si O O O Si O O O O O Si Si O O O Si O O O O Si O O Si O O O O O Si O Si O Si Si Si O O O O O Hf O Hf O O Hf Hf Hf Hf Hf O O O Hf O O O O Hf O Hf O O O O O O O O O O O O O Hf O Hf Hf O Hf Hf O O O O Hf Hf O O O Hf O O Hf O Hf Hf Hf O O O Hf O O O O Hf O O O O O O O O Eu O O Ti Ti O O Ti Ti Ti O O O Ti Eu O O", "tags": "11101010011010101100010010001110100001111110111101101010100001010011101011112111111121212122222122121222122212212221111121112221112222112212212111111111111111111111111", "positions_angstrom": [[9.021, 9.532, 13.611], [5.792, 8.448, 10.022], [3.382, 6.768, 9.803], [6.634, 8.382, 7.382], [8.122, 2.727, 12.215], [3.826, 2.789, 8.697], [6.529, 7.024, 10.214], [9.465, 2.589, 8.149], [0.504, 2.255, 7.686], [7.896, 6.965, 12.67], [2.686, 6.75, 11.278], [0.215, 10.23, 7.643], [2.135, 6.682, 8.778], [9.564, 5.928, 5.962], [5.502, 9.173, 11.488], [0.152, 10.073, 6.008], [0.011, 3.202, 11.455], [4.37, 5.511, 9.882], [8.408, 1.641, 5.713], [4.251, 2.934, 7.157], [5.741, 6.997, 7.384], [2.942, 8.822, 12.478], [5.97, 5.375, 7.304], [7.142, 5.053, 6.241], [6.422, 4.957, 11.583], [5.689, 0.572, 5.975], [8.088, 7.968, 6.838], [10.138, 7.206, 8.273], [9.29, 2.205, 11.186], [1.492, 4.869, 12.537], [5.976, 5.497, 10.125], [8.391, 1.663, 7.347], [2.744, 2.648, 9.94], [6.766, 9.087, 8.824], [2.854, 0.858, 6.02], [1.548, 0.157, 5.348], [4.211, 0.313, 5.305], [1.707, 1.346, 9.754], [0.668, 6.986, 9.451], [0.54, 7.615, 12.927], [4.255, 8.124, 9.529], [5.586, 4.249, 16.385], [1.883, 4.024, 9.907], [4.683, 4.481, 6.858], [1.681, 7.91, 11.831], [9.939, 0.297, 13.182], [6.664, 5.298, 14.264], [8.983, 2.264, 9.641], [3.076, 2.492, 6.095], [3.452, 2.573, 13.122], [0.12, 5.776, 10.407], [6.43, 4.784, 8.74], [0.88, 8.304, 10.443], [9.149, 4.119, 7.753], [6.55, 6.028, 12.838], [2.651, 0.53, 7.631], [5.19, 6.972, 12.796], [9.586, 7.378, 6.739], [9.504, 0.503, 5.314], [8.792, 3.213, 5.314], [6.974, 1.133, 5.124], [3.245, 2.592, 11.494], [6.045, 9.573, 6.469], [4.616, 8.481, 12.709], [5.433, 1.809, 7.011], [8.686, 4.574, 6.259], [9.633, 0.692, 11.638], [8.756, 3.044, 13.678], [0.893, 4.514, 11.092], [1.196, 0.878, 8.264], [9.551, 4.447, 13.712], [10.424, 8.464, 5.842], [8.671, 2.483, 20.195], [0.808, 7.718, 17.667], [1.558, 7.704, 20.237], [7.009, 6.756, 19.23], [10.351, 1.271, 22.061], [3.438, 1.555, 19.625], [5.36, 7.918, 20.127], [5.431, 1.668, 15.629], [6.071, 0.339, 16.91], [10.46, 3.32, 19.694], [10.326, 6.988, 19.344], [6.439, 9.975, 19.97], [6.851, 5.05, 23.449], [1.936, 0.662, 16.029], [5.102, 9.002, 23.814], [5.082, 2.511, 20.241], [5.102, 7.634, 22.343], [0.488, 2.374, 17.967], [3.346, 3.799, 21.863], [6.85, 6.518, 22.055], [10.354, 3.799, 21.866], [10.35, 5.048, 23.452], [3.348, 1.27, 22.058], [8.459, 8.778, 16.731], [5.098, 3.753, 23.814], [1.603, 8.998, 23.815], [8.034, 5.152, 19.761], [10.35, 6.518, 22.059], [4.515, 10.303, 19.833], [1.602, 3.752, 23.826], [1.6, 0.941, 23.876], [8.6, 0.945, 23.875], [1.091, 5.995, 15.201], [8.597, 6.196, 23.873], [6.858, 3.797, 21.866], [5.102, 0.943, 23.868], [2.569, 4.709, 17.042], [5.101, 2.384, 22.342], [6.858, 9.047, 21.86], [2.627, 10.121, 14.369], [1.6, 7.633, 22.341], [1.599, 6.195, 23.873], [8.601, 7.635, 22.341], [2.0, 2.778, 16.591], [6.703, 8.844, 15.705], [10.091, 10.005, 17.15], [1.672, 2.385, 20.259], [0.323, 5.147, 19.17], [10.35, 10.295, 23.446], [3.311, 8.514, 19.615], [4.546, 9.43, 17.06], [0.26, 3.407, 15.698], [3.352, 6.519, 22.059], [6.853, 10.299, 23.445], [10.353, 9.048, 21.859], [7.156, 9.049, 18.39], [6.962, 3.474, 19.496], [7.933, 0.323, 16.343], [1.6, 2.386, 22.35], [8.602, 2.388, 22.348], [3.35, 10.295, 23.445], [8.606, 3.753, 23.825], [3.505, 2.196, 17.828], [8.005, 3.526, 17.657], [3.349, 5.048, 23.45], [6.854, 1.27, 22.056], [3.357, 7.061, 18.243], [5.102, 6.195, 23.876], [8.604, 9.002, 23.816], [4.426, 5.418, 17.55], [3.35, 9.047, 21.858], [3.864, 6.636, 15.804], [2.244, 10.065, 18.748], [2.368, 3.138, 14.295], [9.588, 1.646, 14.073], [3.639, 1.029, 13.512], [4.546, 9.022, 14.25], [6.608, 1.104, 18.705], [9.238, 2.001, 16.632], [8.95, 7.325, 15.277], [0.966, 10.414, 13.389], [1.352, 9.681, 17.18], [5.843, 3.269, 14.916], [8.654, 6.952, 17.816], [6.091, 6.744, 17.194], [9.274, 7.728, 13.55], [0.875, 4.482, 14.241], [5.081, 8.103, 16.016], [2.104, 8.607, 15.759], [7.759, 3.075, 14.961], [4.807, 3.397, 13.444], [2.07, 6.785, 16.49], [7.769, 5.359, 16.233], [5.594, 5.072, 19.145], [8.6, 7.704, 20.246]]}, "structure_after_r2SCAN": {"cell_angstrom": [10.5, 10.5, 29.0], "elements": "O Si Si Si O O O Si O O O O O O O Si O O Si Si O O Si O O Si O O Si O Si O Si O Si O O O Si O O O O O Si Si O O O Si O O O O Si O O Si O O O O O Si O Si O Si Si Si O O O O O Hf O Hf O O Hf Hf Hf Hf Hf O O O Hf O O O O Hf O Hf O O O O O O O O O O O O O Hf O Hf Hf O Hf Hf O O O O Hf Hf O O O Hf O O Hf O Hf Hf Hf O O O Hf O O O O Hf O O O O O O O O Eu O O Ti Ti O O Ti Ti Ti O O O Ti Eu O O", "tags": "11101010011010101100010010001110100001111110111101101010100001010011101011112111111121212122222122121222122212212221111121112221112222112212212111111111111111111111111", "positions_angstrom": [[9.188, 9.552, 13.467], [5.846, 8.436, 10.03], [3.432, 6.775, 9.771], [6.634, 8.382, 7.382], [8.285, 2.648, 12.292], [3.826, 2.789, 8.697], [6.575, 7.006, 10.188], [9.465, 2.589, 8.149], [0.504, 2.255, 7.686], [8.015, 6.922, 12.6], [2.754, 6.734, 11.246], [0.215, 10.23, 7.643], [2.183, 6.734, 8.74], [9.564, 5.928, 5.962], [5.637, 9.135, 11.504], [0.152, 10.073, 6.008], [0.03, 3.314, 11.392], [4.409, 5.513, 9.869], [8.408, 1.641, 5.713], [4.251, 2.934, 7.157], [5.741, 6.997, 7.384], [3.127, 8.746, 12.516], [5.97, 5.375, 7.304], [7.142, 5.053, 6.241], [6.52, 4.907, 11.535], [5.689, 0.572, 5.975], [8.088, 7.968, 6.838], [10.138, 7.206, 8.273], [9.408, 2.208, 11.174], [1.627, 4.851, 12.508], [6.012, 5.486, 10.124], [8.391, 1.663, 7.347], [2.769, 2.656, 9.941], [6.766, 9.087, 8.824], [2.854, 0.858, 6.02], [1.548, 0.157, 5.348], [4.211, 0.313, 5.305], [1.715, 1.366, 9.749], [0.724, 7.055, 9.43], [0.683, 7.584, 12.891], [4.305, 8.137, 9.543], [5.906, 4.132, 16.344], [1.945, 4.052, 9.891], [4.683, 4.481, 6.858], [1.823, 7.931, 11.818], [10.2, 0.278, 13.125], [6.914, 5.154, 14.176], [9.009, 2.234, 9.644], [3.076, 2.492, 6.095], [3.661, 2.542, 13.075], [0.206, 5.855, 10.412], [6.43, 4.784, 8.74], [1.009, 8.366, 10.43], [9.149, 4.119, 7.753], [6.705, 5.951, 12.802], [2.651, 0.53, 7.631], [5.346, 6.901, 12.811], [9.586, 7.378, 6.739], [9.504, 0.503, 5.314], [8.792, 3.213, 5.314], [6.974, 1.133, 5.124], [3.337, 2.592, 11.466], [6.045, 9.573, 6.469], [4.803, 8.424, 12.741], [5.433, 1.809, 7.011], [8.686, 4.574, 6.259], [9.921, 0.732, 11.589], [9.022, 2.99, 13.706], [0.972, 4.58, 11.071], [1.196, 0.878, 8.264], [9.76, 4.428, 13.804], [10.424, 8.464, 5.842], [9.195, 2.48, 20.105], [1.286, 7.657, 17.643], [2.1, 7.662, 20.15], [7.523, 6.733, 19.137], [10.896, 1.252, 21.957], [3.971, 1.542, 19.556], [5.884, 7.907, 20.042], [5.78, 1.542, 15.507], [6.51, 0.228, 16.754], [10.995, 3.302, 19.664], [10.832, 6.951, 19.316], [6.955, 9.931, 19.859], [7.396, 5.031, 23.345], [2.27, 0.652, 16.003], [5.648, 8.983, 23.71], [5.636, 2.473, 20.134], [5.648, 7.615, 22.239], [0.95, 2.332, 17.949], [3.892, 3.78, 21.759], [7.396, 6.498, 21.951], [10.9, 3.78, 21.762], [10.896, 5.029, 23.348], [3.894, 1.251, 21.954], [8.865, 8.696, 16.659], [5.643, 3.734, 23.71], [2.149, 8.979, 23.711], [8.56, 5.161, 19.724], [10.895, 6.499, 21.955], [5.04, 10.295, 19.765], [2.148, 3.733, 23.722], [2.145, 0.922, 23.772], [9.146, 0.926, 23.771], [1.443, 6.007, 15.166], [9.142, 6.177, 23.769], [7.403, 3.778, 21.762], [5.647, 0.924, 23.764], [2.972, 4.708, 16.998], [5.647, 2.365, 22.238], [7.404, 9.028, 21.756], [2.891, 10.088, 14.355], [2.145, 7.614, 22.236], [2.145, 6.176, 23.769], [9.147, 7.616, 22.237], [2.37, 2.751, 16.567], [7.031, 8.786, 15.664], [10.47, 9.89, 17.18], [2.214, 2.363, 20.181], [0.837, 5.119, 19.12], [10.896, 10.276, 23.342], [3.846, 8.512, 19.533], [4.98, 9.395, 17.129], [0.585, 3.42, 15.736], [3.898, 6.5, 21.955], [7.398, 10.28, 23.341], [10.898, 9.029, 21.755], [7.624, 8.938, 18.3], [7.475, 3.515, 19.472], [8.368, 0.181, 16.154], [2.145, 2.367, 22.246], [9.148, 2.369, 22.244], [3.895, 10.276, 23.341], [9.151, 3.734, 23.72], [3.904, 2.23, 17.773], [8.386, 3.53, 17.626], [3.895, 5.028, 23.346], [7.4, 1.25, 21.951], [3.877, 7.043, 18.169], [5.648, 6.176, 23.772], [9.15, 8.983, 23.712], [4.876, 5.358, 17.525], [3.895, 9.028, 21.754], [4.277, 6.544, 15.74], [2.722, 10.029, 18.71], [2.614, 3.118, 14.265], [9.94, 1.64, 14.034], [3.835, 0.988, 13.425], [4.805, 9.02, 14.252], [7.131, 0.982, 18.529], [9.598, 1.908, 16.702], [9.259, 7.306, 15.16], [1.194, 10.304, 13.394], [1.759, 9.622, 17.189], [6.127, 3.194, 14.839], [9.137, 6.882, 17.732], [6.515, 6.662, 17.114], [9.411, 7.744, 13.424], [1.14, 4.474, 14.254], [5.42, 8.036, 16.041], [2.551, 8.589, 15.771], [8.049, 2.97, 15.002], [5.032, 3.336, 13.385], [2.492, 6.69, 16.47], [8.23, 5.259, 16.09], [6.104, 5.063, 19.085], [9.111, 7.701, 20.158]]}, "run_times": ["melt and quench of 2 cells with the learned potential PET-MAD, 64 runs (167 atoms): 2,162 to 5,588 s each on 4 vCPUs (AMD EPYC, Intel Xeon).", "r²SCAN relaxation in VASP, 128 runs (167 atoms): 905 to 18,581 s each on 16 vCPUs (AMD EPYC, Intel Xeon).", "HSE06 single point in VASP, 4 runs (167 atoms): 1,545 to 2,309 s each on 16 vCPUs (AMD EPYC)."]}